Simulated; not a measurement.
{"material": "amorphous Ti₅₈Nb₂₃Bi₁₄Si₅ oxide", "family": "optical oxide films and glasses", "design": {"base": "Ti", "second": "Nb", "second_percent": 23, "third": "Si", "third_percent": 5, "fourth": "Bi", "fourth_percent": 14}, "nominal_atomic_percent": {"Bi": 4.6, "Nb": 7.55, "O": 67.16, "Si": 1.64, "Ti": 19.05}, "method": "The learned potential PET-MAD-S 1.6 cooled 6 melts of about 100 atoms (starting temperature 3100 to 3300 K) at 68 to 72 K/ps, with its pressure corrected to DFT's, to 45% of their starting temperature, and then to 300 K in a few ps. r²SCAN+rVV10 then relaxed each glass's atoms and volume at 0 K. Springs kept the hot anions from pairing. So fast a quench leaves more disorder than a real glass has, and the composition may really crystallise or unmix. VASP then calculated the cells in r²SCAN+rVV10 at one k-point, without spin. A cell counts as relaxed if no force is over 0.15 eV/Å. A learned potential proposes how the ions follow a strain or a field, and directions in which it slides are pinned. That can leave one cell's modulus a fifth too high. The moduli are Voigt's averages, an upper bound. Neighbours are counted within 1.32 times the cation's usual distance to its three nearest anions, and their means are over the cations. The mean bond length averages each kind of bond's median. The formation energy is from the elements' crystals and molecules, whose runs had their own cutoff and k-meshes, with no correction. The electrons' responses are plain r²SCAN's. The spectrum is of independent electrons on a finer mesh, with the empty bands raised by HSE06's shift. Tauc's line is fitted where α is 30,000 to 200,000 per cm, and no gap is given where it ends well below the cells' lowest transitions. The index is at 633 nm, from ε∞ in a finite field, with that spectrum's dispersion.", "check_against_measurements": {"summary": "Against measurements on dense films and bulk glasses of oxides and oxynitrides, this method's mean error, and its root-mean-square error in a change, were: density 1% low and 5% (45 cases); Young's modulus 18% low and 21% (29 cases); index 1% high and 3% (34 cases); dielectric constant κ 3% low and 37% (76 cases); Tauc gap 13% low and 23% (31 cases, and 1 with no value). Over amorphous materials of all sorts, they were 1% high and 2% for 50 bond lengths, and 1% high and 13% for 53 coordination numbers. No formation energy or thermal conductivity was compared.", "properties": {"density": {"bar": "met", "least_change_taken_as_resolved": "12%"}, "Young's modulus": {"bar": "missed, with an error in a change of 21% (23% among films), against a bar of 11% and 64% for predicting no change", "least_change_taken_as_resolved": "26%"}, "refractive index": {"bar": "missed, with an error in a change of 4.1% among films, against a bar of 3.5% and 19% for predicting no change", "least_change_taken_as_resolved": "7%"}, "dielectric constant κ": {"bar": "missed, with an error in a change of 37% (45% among films), against a bar of 15% and 90% for predicting no change", "least_change_taken_as_resolved": "57%"}, "Tauc gap": {"bar": "missed, with an error in a change of 23%, against a bar of 9% and 39% for predicting no change", "least_change_taken_as_resolved": "26%"}, "mean bond length": {"bar": "missed, with an error in a change of 2.7% among films, against a bar of 2% and 22% for predicting no change", "least_change_taken_as_resolved": "4%"}, "mean coordination number": {"bar": "missed, with an error in a change of 13% (15% among films), against a bar of 10% and 69% for predicting no change", "least_change_taken_as_resolved": "17%"}}}, "density_g_per_cm3": {"mean": 4.858, "standard_error": 0.039, "cells": 6}, "youngs_modulus_gpa": {"mean": 92.792, "standard_error": 4.103, "cells": 6}, "refractive_index": {"mean": 2.334, "standard_error": 0.011, "cells": 4}, "static_dielectric_constant": {"mean": 28.233, "standard_error": 1.352, "cells": 4}, "tauc_gap_ev": {"mean": 3.875, "standard_error": 0.047, "cells": 4}, "mean_coordination": {"mean": 5.617, "standard_error": 0.059, "cells": 6}, "mean_bond_length_angstrom": {"mean": 2.0, "standard_error": 0.004, "cells": 6}, "formation_energy_ev_per_atom": {"mean": -2.949, "standard_error": 0.008, "cells": 6}, "reuss_lower_bound_on_youngs_modulus_gpa": 77.939, "neighbours": {"Bi": {"O": {"number": 6.667, "median_distance_angstrom": 2.389}}, "Nb": {"O": {"number": 5.8, "median_distance_angstrom": 1.97}}, "O": {"Bi": {"number": 0.449, "median_distance_angstrom": 2.389}, "Nb": {"number": 0.651, "median_distance_angstrom": 1.97}, "Si": {"number": 0.1, "median_distance_angstrom": 1.629}, "Ti": {"number": 1.546, "median_distance_angstrom": 1.924}}, "Si": {"O": {"number": 4.0, "median_distance_angstrom": 1.629}}, "Ti": {"O": {"number": 5.439, "median_distance_angstrom": 1.924}}}, "spectrum": {"note": "Near and below the gap it includes the defect states that so fast a quench leaves.", "photon_energy_ev": [2.9, 3.4, 3.9, 4.4, 4.9, 5.4, 5.9, 6.4, 6.9], "epsilon_2": [0.0, 0.0, 0.027, 1.026, 3.434, 5.941, 6.584, 6.58, 6.244]}, "notes_on_the_results": {"remarks": ["HSE06's highest filled and lowest empty levels at Γ, which may be a defect's, lie 3.86, 3.81, 4.03, 3.91 eV apart in the cells. It puts the six levels on each side of the gap 1.07 eV further apart, on average, than r²SCAN does.", "Tauc's line is fitted to the cells' mean r²SCAN spectrum of independent electrons, raised by that much, where α is 30,000 to 200,000 cm⁻¹. α first reaches 10,000 cm⁻¹ at 4.05 eV and 100,000 cm⁻¹ at 4.50 eV.", "The cells' own indices are 2.329, 2.360, 2.309, 2.337, and those cells' mean density is 4.819 g/cm³."]}, "run_times": ["melt and quench on the learned potential PET-MAD-S 1.6 (with VASP's single points, to correct its pressure), 6 runs (97 to 101 atoms): 4,281 to 7,435 s each on 4 vCPUs (AMD EPYC, Intel Xeon).", "r²SCAN+rVV10 relaxation in VASP, 6 runs (97 to 101 atoms): 313 to 6,609 s each on 16 vCPUs (AMD EPYC, Intel Xeon).", "r²SCAN response to a field in VASP, 4 runs (98 to 101 atoms): 1,434 to 3,297 s each on 16 vCPUs (AMD EPYC, Intel Xeon).", "r²SCAN response to a field in VASP (again, by damped steps, as the Born charges had missed their sum rule), 3 runs (100 to 101 atoms): 1,854 to 2,518 s each on 16 vCPUs (Intel Xeon).", "r²SCAN+rVV10 force constants in VASP, 4 runs (98 to 101 atoms): 707 to 1,946 s each on 16 vCPUs (AMD EPYC, Intel Xeon).", "r²SCAN+rVV10 elastic constants in VASP, 6 runs (97 to 101 atoms): 971 to 3,673 s each on 16 vCPUs (AMD EPYC, Intel Xeon).", "HSE06 levels in VASP, 4 runs (98 to 101 atoms): 234 to 375 s each on 16 vCPUs (AMD EPYC, Intel Xeon).", "r²SCAN optical spectrum in VASP, 4 runs (98 to 101 atoms): 526 to 1,104 s each on 16 vCPUs (AMD EPYC, Intel Xeon)."]}